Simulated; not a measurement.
{"material": "amorphous Ge₃₆As₂₇P₇Te₃₀", "family": "infrared chalcogenide glasses", "design": {"base": "Ge", "second": "Te", "second_percent": 30, "third": "As", "third_percent": 27, "fourth": "P", "fourth_percent": 7}, "nominal_atomic_percent": {"As": 27.0, "Ge": 36.0, "P": 7.0, "Te": 30.0}, "method": "One cell of this glass, which learned potentials quenched from the melt and DFT then relaxed. One cell's values scatter about the glass's. The melts were cooled under a load, which was chosen to bring six trial glasses near their measured densities. So fast a quench leaves more disorder than a real glass has, and the composition may really crystallise or unmix. VASP then calculated the cells in r²SCAN+rVV10 at one k-point, without spin. A learned potential proposes how the ions follow a strain or a field, and directions in which it slides are pinned. That can leave one cell's modulus a fifth too high. The moduli are Voigt's averages, an upper bound. Neighbours are counted within 0.4 Å of the sum of their covalent radii but not across four-membered rings, and their means are over the atoms. The mean bond length averages each kind of bond's median. The formation energy is from the elements' crystals and molecules, with no correction. The electrons' responses are plain r²SCAN's. The spectrum is of independent electrons on a finer mesh, with the empty bands raised by HSE06's shift. Tauc's line is fitted where α is 100,000 to 400,000 per cm. The index is at 1550 nm, from that spectrum alone. The index leaves out the defects' absorption, below the Tauc gap or under 0.25 eV in r²SCAN. A nearly gapless cell's index can be a fifth from the others'.", "check_against_measurements": {"summary": "Against measurements on chalcogenide films and glasses, this method's mean error, and its root-mean-square error in a change, were: density 3% low and 4% (32 cases, and 1 with no value); Young's modulus 14% low and 20% (32 cases); index 7% high and 11% (18 cases); dielectric constant κ 4% high and 24% (8 cases, and 2 with no value); Tauc gap 22% low and 29% (27 cases). Over amorphous materials of all sorts, they were 1% high and 2% for 50 bond lengths, and 1% high and 13% for 53 coordination numbers. Between like materials the Tauc gap did no better than predicting no change. There were too few cases to judge dielectric constant κ. No formation energy or thermal conductivity was compared.", "properties": {"density": {"bar": "met", "least_change_taken_as_resolved": "10%"}, "Young's modulus": {"bar": "missed, with an error in a change of 20%, against a bar of 13% and 44% for predicting no change", "least_change_taken_as_resolved": "22%"}, "refractive index": {"bar": "missed, with an error in a change of 11%, against a bar of 3.5% and 22% for predicting no change", "least_change_taken_as_resolved": "13%"}, "mean bond length": {"bar": "missed, with an error in a change of 2.7% among films, against a bar of 2% and 22% for predicting no change", "least_change_taken_as_resolved": "4%"}, "mean coordination number": {"bar": "missed, with an error in a change of 13% (15% among films), against a bar of 10% and 69% for predicting no change", "least_change_taken_as_resolved": "17%"}}, "failed": {"Tauc gap, between like materials": "an error in a change of 29%, against a bar of 9% and 24% for predicting no change"}}, "atoms_in_the_cell": {"As": 27, "Ge": 36, "P": 7, "Te": 30}, "density_g_per_cm3": 5.158, "youngs_modulus_gpa": 34.977, "mean_coordination": 3.02, "mean_bond_length_angstrom": 2.566, "formation_energy_ev_per_atom": 0.072, "static_dielectric_constant": 22.368, "refractive_index": 4.358, "tauc_gap_ev": 0.664, "bulk_modulus_gpa": 24.656, "shear_modulus_gpa": 13.841, "electronic_dielectric_constant": 14.924, "hse06_gap_between_levels_at_gamma_ev": 0.965, "failures": [], "structure_from_the_learned_potential": {"cubic_cell_side_angstrom": 14.052, "positions_angstrom": {"As": [[5.88, 11.521, 1.679], [2.312, 9.014, 11.493], [2.907, 1.28, 4.619], [5.949, 0.75, 2.29], [6.61, 4.747, 1.86], [13.927, 0.848, 2.952], [5.617, 4.549, 13.631], [13.361, 6.058, 4.819], [13.483, 10.294, 6.011], [13.582, 12.71, 5.41], [4.611, 3.069, 4.942], [4.831, 0.966, 10.684], [2.491, 0.842, 11.587], [9.284, 6.421, 13.781], [2.378, 13.464, 1.156], [5.33, 12.535, 10.706], [12.85, 12.012, 13.585], [7.369, 4.062, 10.463], [0.032, 8.081, 10.963], [1.404, 3.312, 7.161], [3.978, 13.564, 3.151], [5.75, 0.439, 13.919], [2.001, 11.179, 8.544], [11.237, 4.591, 10.933], [8.306, 2.901, 1.552], [12.808, 12.626, 3.066], [4.765, 1.817, 8.39]], "Ge": [[3.412, 1.171, 13.847], [13.96, 10.216, 0.707], [7.365, 5.653, 12.388], [13.345, 4.304, 8.216], [0.683, 5.877, 9.812], [11.118, 0.379, 8.117], [3.479, 0.377, 6.84], [12.806, 7.163, 12.907], [9.757, 11.226, 6.096], [11.245, 13.291, 5.954], [9.136, 7.671, 9.556], [10.765, 11.809, 0.899], [7.213, 10.079, 5.861], [4.35, 7.127, 9.721], [10.563, 10.515, 8.338], [0.764, 9.451, 4.087], [12.305, 4.216, 3.608], [2.16, 9.778, 13.834], [5.026, 3.013, 2.553], [3.424, 3.884, 8.474], [1.365, 5.41, 5.956], [8.019, 4.888, 5.472], [9.34, 5.118, 9.425], [9.977, 12.713, 11.119], [7.399, 2.47, 7.915], [10.949, 7.017, 6.039], [10.019, 4.16, 0.33], [6.99, 2.494, 13.536], [0.709, 7.107, 2.896], [3.132, 12.497, 11.805], [4.698, 9.607, 2.785], [4.197, 7.742, 5.975], [4.441, 11.539, 8.65], [11.306, 0.744, 12.628], [12.378, 3.986, 1.121], [9.255, 10.026, 2.119]], "P": [[10.226, 2.973, 12.347], [8.283, 2.218, 11.577], [10.685, 6.699, 11.94], [3.479, 11.741, 14.005], [12.593, 2.032, 4.548], [0.624, 11.291, 2.601], [1.472, 11.13, 10.836]], "Te": [[9.95, 5.411, 3.538], [12.239, 8.306, 1.162], [5.356, 5.502, 7.669], [3.005, 5.952, 4.032], [10.987, 10.563, 12.431], [2.751, 3.211, 1.31], [7.845, 11.906, 3.519], [8.514, 10.642, 9.942], [1.406, 13.718, 8.272], [7.044, 2.021, 5.256], [2.846, 4.696, 10.907], [5.475, 9.237, 8.203], [3.589, 8.021, 1.033], [9.429, 13.978, 0.33], [8.307, 7.613, 6.866], [12.158, 12.354, 9.441], [6.451, 7.784, 11.336], [7.372, 10.051, 0.152], [8.545, 0.023, 8.405], [0.047, 5.03, 13.534], [3.148, 10.23, 4.869], [1.605, 7.372, 7.717], [12.657, 1.997, 9.536], [13.262, 1.609, 0.483], [5.435, 12.74, 6.598], [11.728, 8.15, 8.558], [9.938, 3.928, 7.149], [6.368, 8.056, 4.052], [11.319, 9.552, 4.678], [10.345, 0.949, 4.211]]}}, "structure_relaxed_by_dft": {"cubic_cell_side_angstrom": 14.086, "positions_angstrom": {"As": [[5.845, 11.556, 1.755], [2.323, 9.044, 11.529], [2.877, 1.372, 4.634], [5.946, 0.756, 2.273], [6.729, 4.775, 1.835], [14.033, 0.822, 2.961], [5.684, 4.571, 13.665], [13.362, 6.052, 4.786], [13.488, 10.267, 6.033], [13.677, 12.695, 5.459], [4.643, 3.107, 4.954], [4.817, 0.991, 10.692], [2.475, 0.854, 11.621], [9.339, 6.467, 13.774], [2.324, 13.521, 1.17], [5.343, 12.613, 10.696], [12.883, 12.105, 13.686], [7.408, 4.151, 10.466], [0.023, 8.136, 11.011], [1.351, 3.38, 7.224], [3.941, 13.649, 3.129], [5.749, 0.452, 13.936], [2.002, 11.19, 8.56], [11.303, 4.597, 10.947], [8.39, 2.903, 1.534], [12.897, 12.649, 3.118], [4.757, 1.818, 8.415]], "Ge": [[3.398, 1.19, 13.888], [14.004, 10.292, 0.72], [7.391, 5.723, 12.391], [13.342, 4.359, 8.323], [0.699, 5.928, 9.847], [11.226, 0.403, 8.134], [3.453, 0.393, 6.847], [12.871, 7.137, 12.956], [9.737, 11.339, 6.27], [11.323, 13.297, 5.983], [9.156, 7.65, 9.479], [10.73, 11.764, 0.87], [7.23, 10.128, 5.815], [4.342, 7.227, 9.708], [10.676, 10.566, 8.466], [0.738, 9.437, 4.067], [12.342, 4.184, 3.594], [2.134, 9.829, 13.858], [5.078, 3.056, 2.548], [3.434, 3.903, 8.541], [1.333, 5.434, 5.938], [8.024, 4.772, 5.457], [9.436, 5.113, 9.391], [10.009, 12.786, 11.154], [7.443, 2.431, 7.919], [10.911, 7.034, 6.028], [10.039, 4.187, 0.278], [7.034, 2.514, 13.555], [0.753, 7.087, 2.863], [3.146, 12.548, 11.83], [4.646, 9.625, 2.834], [4.266, 7.789, 5.974], [4.445, 11.573, 8.646], [11.252, 0.719, 12.692], [12.397, 3.935, 1.104], [9.168, 9.938, 2.076]], "P": [[10.263, 2.993, 12.341], [8.307, 2.308, 11.549], [10.759, 6.72, 11.946], [3.448, 11.803, 14.047], [12.643, 2.007, 4.529], [0.685, 11.32, 2.631], [1.503, 11.164, 10.853]], "Te": [[9.93, 5.33, 3.543], [12.344, 8.317, 1.19], [5.346, 5.542, 7.716], [3.063, 5.922, 4.061], [11.038, 10.621, 12.445], [2.818, 3.301, 1.282], [7.852, 11.88, 3.525], [8.643, 10.554, 10.135], [1.369, 13.746, 8.284], [7.036, 1.915, 5.255], [2.909, 4.775, 10.954], [5.584, 9.304, 8.184], [3.499, 8.041, 1.08], [9.364, 13.943, 0.319], [8.267, 7.576, 6.821], [12.255, 12.44, 9.556], [6.365, 7.849, 11.428], [7.219, 10.016, 0.176], [8.624, 14.085, 8.395], [0.088, 5.007, 13.595], [3.108, 10.256, 4.929], [1.56, 7.401, 7.706], [12.735, 2.009, 9.623], [13.289, 1.525, 0.477], [5.418, 12.792, 6.566], [11.731, 8.099, 8.559], [9.996, 3.846, 7.09], [6.388, 8.084, 4.02], [11.257, 9.605, 4.776], [10.417, 0.925, 4.22]]}}, "run_times": ["melt and quench on a learned NEP in LAMMPS, and an anneal on PET-MAD-S 1.6, 6 runs (100 atoms): 795 to 1,470 s each on 4 vCPUs (AMD EPYC, Intel Xeon).", "r²SCAN+rVV10 relaxation in VASP, 6 runs (100 atoms): 308 to 1,675 s each on 16 vCPUs (AMD EPYC, Intel Xeon).", "r²SCAN response to a field in VASP, 3 runs (100 atoms): 1,184 to 3,039 s each on 16 vCPUs (AMD EPYC, Intel Xeon).", "r²SCAN+rVV10 force constants in VASP, 3 runs (100 atoms): 352 to 582 s each on 16 vCPUs (AMD EPYC, Intel Xeon).", "r²SCAN+rVV10 elastic constants in VASP, 6 runs (100 atoms): 618 to 1,393 s each on 16 vCPUs (AMD EPYC).", "HSE06 levels in VASP, 4 runs (100 atoms): 132 to 223 s each on 16 vCPUs (AMD EPYC).", "r²SCAN optical spectrum in VASP, 4 runs (100 atoms): 368 to 599 s each on 16 vCPUs (AMD EPYC).", "r²SCAN response to a field in VASP, with no result: 127 s on 16 vCPUs (AMD EPYC)."]}